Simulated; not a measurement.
{"formula": "Fr2SrTa2O7", "space_group": "I4/mmm", "property": "electric field gradients and quadrupole couplings", "method": {"name": "r²SCAN", "program": "dft", "known_error": "In our tests on 74 crystals, 83 quadrupole couplings of various elements lay typically 10% from the measured ones, and within 25% four times in five, though small ones can be far off."}, "notes": ["The gradients are for atoms at rest. Vzz is the tensor's principal value of largest size. A coupling is the size of eQVzz/h, for the isotope's tabulated quadrupole moment Q (Stone, IAEA, INDC(NDS)-0833, 2021). A site's number counts its element's sites in the structure's order.", "Spin–orbit coupling is left out, which can move the gradients at and beside Ta. In our tests it moved some heavy elements' by next to nothing, and Bi's in Bi₂Se₃ by over half.", "We haven't compared a gradient at Fr with measurement, so the known error doesn't cover it.", "The remaining notes are on the crystal's structure and ground state.", "Nearly all the compounds of Fr from which the hull is built are copies of like elements' compounds, so a missing competing phase is likelier than usual.", "The gap in r²SCAN is typically 20 to 30% too narrow, by our tests."], "caution": "Some of these results are doubtful; see the notes after them.", "values": {"sites": {"Fr": {"Vzz_1e21_V_per_m2": 26.1, "asymmetry": 0.0}, "Sr": {"Vzz_1e21_V_per_m2": 0.27, "asymmetry": 0.0, "isotope": "87Sr", "quadrupole_coupling_size_MHz": 2.01, "highest_NQR_line_MHz": 0.334}, "Ta": {"Vzz_1e21_V_per_m2": -25.3, "asymmetry": 0.0, "isotope": "181Ta", "quadrupole_coupling_size_MHz": 1938, "highest_NQR_line_MHz": 415}, "O1": {"Vzz_1e21_V_per_m2": 1.23, "asymmetry": 0.0, "Vzz_axis": "along c (towards a neighbouring Ta)", "isotope": "17O", "quadrupole_coupling_size_MHz": 0.764, "highest_NQR_line_MHz": 0.229}, "O2": {"Vzz_1e21_V_per_m2": -2.06, "asymmetry": 0.0, "Vzz_axis": "along c (towards a neighbouring Ta)", "isotope": "17O", "quadrupole_coupling_size_MHz": 1.27, "highest_NQR_line_MHz": 0.382}, "O3": {"Vzz_1e21_V_per_m2": 2.78, "asymmetry": 0.92, "Vzz_axis": "at right angles to c (towards a neighbouring Ta)", "isotope": "17O", "quadrupole_coupling_size_MHz": 1.72, "highest_NQR_line_MHz": 0.461}}}, "structure": {"cell": {"a": 4.017, "c": 25.397}, "sites": [["Fr", "4e", 0, 0, 0.1875], ["Sr", "2a", 0, 0, 0], ["Ta", "4e", 0, 0, 0.4181], ["O", "2b", 0, 0, 0.5], ["O", "4e", 0, 0, 0.3451], ["O", "8g", 0, 0.5, 0.0746]], "relaxed_in": "r²SCAN", "starting_structure": "a guess, made by putting other elements into another crystal's structure, with its cell estimated from like compounds, by learned potentials and a fit to DFT's volumes"}, "ground_state": {"method": "r²SCAN", "program": "dft", "energy_above_hull_meV_per_atom": 0, "magnetic_order": "none"}, "notes_on_the_results": {"notes": ["By Löwdin's projections, O1's p orbital along the axis of Vzz holds 1.65 electrons, and the two across it 1.69 each on average; O2's p orbital along the axis of Vzz holds 1.72 electrons, and the two across it 1.68 each on average; O3's p orbital along the axis of Vzz holds 1.61 electrons, and the two across it 1.70 each on average. These counts move charge from anions to cations, so they compare only between sites with like neighbours, and to about 0.03 electron. In our tests an imbalance of under 0.2 electron followed the gradient poorly.", "Where the asymmetry is near 1, Vzz's sign and axis say little."]}, "run_times": {"this_property": ["r²SCAN single point with electric field gradients (12 atoms, 243 k-points): 19 s on 4 vCPUs (Intel Xeon).", "r²SCAN single point (12 atoms, 243 k-points): 34 s on 4 vCPUs (Intel Xeon).", "Together these used 3.5 vCPU-minutes."]}}